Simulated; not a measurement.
{"formula": "SrNiSn3", "space_group": "I4mm", "property": "dilute substitutional solute", "of": {"solute": "Co"}, "method": {"name": "r²SCAN supercell, relaxed in a fixed cell and corrected for its strain", "program": "dft", "known_error": "In pure non-magnetic metals, plain r²SCAN missed 22 measured heats of solution by 0.13 eV on average and up to 0.5, 32 changes of volume by 0.6 Å³ and up to 3.8, with transition metals' the worst, and 18 bindings with a vacancy by 0.07 eV and up to 0.2, and all three heats at saturation were 0.3 to 0.7 eV too high; no compound was checked."}, "notes": ["One atom of Co took the place of one of Ni or Sn or Sr in a supercell of 50 atoms that repeats every 10.6 Å, and the atoms were relaxed in the fixed cell. Each of four unlike sites was calculated.", "An element's sites are numbered in the order in which the structure lists them.", "The values leave out spin–orbit coupling."], "values": {"replaces": "Ni", "heat_of_solution_from_its_element_eV": 0.24, "chemical_potential_of_the_replaced_atom_for_that_heat_from_its_element_eV": -0.42, "heat_of_solution_at_saturation_eV": 0.24, "change_of_volume_Å3_per_solute_atom": -1.9}, "structure": {"cell": {"a": 4.74, "c": 10.919}, "sites": [["Sr", "2a", 0, 0, 0], ["Ni", "2a", 0, 0, 0.3408], ["Sn", "2a", 0, 0, 0.5688], ["Sn", "4b", 0, 0.5, 0.2499]], "relaxed_in": "r²SCAN", "starting_structure": "a measured one from the Crystallography Open Database"}, "ground_state": {"method": "r²SCAN", "program": "dft", "energy_above_hull_meV_per_atom": 7, "magnetic_order": "none"}, "notes_on_the_results": {"notes": ["Its heat of solution on Ni is 0.24 eV, counted from ferromagnetic fcc Co (space group Fm-3m, lower in r²SCAN than its usual form). That is for the growth of the host that favours the solute most, with a chemical potential, counted from the element at 0 K, of −0.42 eV for Ni, in equilibrium with elemental Sn and solid NiSn. The heat would be 1.46 eV on Sn2, 1.60 eV on Sn1 and 1.98 eV on Sr, in the growth that favours each. So those differences needn't be site preferences. The Co prefers the site of Ni to that of Sn2 by 1.25 eV where the host is grown poorest in Ni or Sr, and the site of Ni to that of Sn2 by 1.19 eV where it is poorest in Sn. None of the compounds of Co that were calculated would form first in that growth, so the heat at saturation is the same. The higher the heat at saturation, the less dissolves. r²SCAN puts the magnetic metal Co too low in energy beside many of its compounds, so a heat that is counted from it may be some tenths of an eV too high, above all where the solute loses its moment.", "With the Co on Ni, relaxing moves the nearest atoms: 5 Sn by 0.03 Å inwards on average. The Co stays on the site, and as nearest neighbours has 5 Sn at 2.44 to 2.54 Å. By the cell's stress and the host's bulk modulus, each atom of Co would shrink the crystal by 1.9 Å³, or 8% of a mean atom's volume. The Co has next to no moment.", "On Sn2 the Co would change the volume by −14.2 Å³, has a moment of 2.01 μB, and has 2 Ni at 2.60 Å and 2 Sn at 2.76 Å. On Sn1 it would change the volume by −14.7 Å³, has a moment of 1.88 μB, and has 1 Ni at 2.50 Å and 4 Sn at 2.78 to 2.87 Å. On Sr it would change the volume by −3.6 Å³, ends 1.97 Å off the site, has a moment of 1.81 μB, and has 4 Sn at 2.60 to 3.04 Å, 2 Ni at 2.68 to 2.74 Å and 1 Sr at 3.01 Å.", "No site between the atoms was calculated. Each cell was relaxed again after the Co had been pushed 0.3 Å off its place, so that no symmetry could hold it. That gained no more than 0.02 eV. A lower form may still have been missed. Zero-point motion and the entropy of vibrations are left out."]}, "run_times": {"this_property": ["Choice of a supercell: 2 s on 16 vCPUs (AMD EPYC).", "r²SCAN single point, 11 runs: from 24 s (5 atoms, 1,500 k-points) to 14 min (50 atoms, 150 k-points, spin-polarised) on 16 vCPUs, summing to 53 min.", "r²SCAN relaxation in a fixed cell, 17 runs (50 atoms, 12 k-points): from 36 s (4 steps) to 17 min (spin-polarised, 15 steps) on 16 vCPUs, summing to 48 min.", "Together these used 27 vCPU-hours.", "Its runs, timed or not, include those on the perfect crystal, but not any shared ones behind its elements' energies and its competing phases."]}}